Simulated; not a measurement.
{"formula": "Sc3AlC4", "space_group": "Immm", "property": "orbital make-up of the electronic states", "method": {"name": "r²SCAN, with Löwdin's projections of the states", "program": "our DFT code", "known_error": "In our tests on 61 crystals, our DFT code and VASP agreed within 0.05 eV on a centre and 1 point on a share nine times in ten, but another choice of orbitals often changes a share by 10 to 60% of itself, and typically moves a centre by 0.1 eV, or by 0.3 for an early metal's d and 0.7 for a metal's p."}, "notes": ["Our DFT code projects the states on free atoms' orbitals, made orthogonal by Löwdin's method, and our own script averages over energy, so counts and shares are approximate.", "A shell's centre is the mean energy of the middle 80% of its filled states, over all its element's atoms, and its marks are the means around their 10% and 90% points. Its count includes its share of the bonds, so a formally empty shell has one too.", "Energies are from the Fermi level, and states are counted down to −17 eV. A shell may have gaps between its marks, so its centre is a mean and needn't be a level. Weight in a distant band can pull a mark far out, and the centre too.", "Densities of states are of both spins, and are converged to about 5%, except beside narrow peaks and in dips. Those at the Fermi level are averaged over about 0.1 eV, so beside a steep edge they take in its tail.", "The rest of the states lies in shells that aren't named, such as most elements' outer s, or in no orbital, as between the atoms. Most metals' empty p shells aren't projected on, so their neighbours' counts and shares take in part of that weight.", "The d shell of Sc is wide enough to take in part of the neighbours' states, so its weight in the filled states and at the Fermi level can be too high."], "structure": {"cell": {"a": 3.456, "b": 4.438, "c": 12.057}, "sites": [["Sc", "2a", 0, 0, 0], ["Sc", "4j", 0.5, 0, 0.3107], ["Al", "2c", 0.5, 0.5, 0], ["C", "8l", 0, 0.3362, 0.3731]], "relaxed_in": "r²SCAN", "starting_structure": "a calculated one, made by putting other elements into a structure from the Materials Project or the Crystallography Open Database and relaxing it with the learned potential PET-OMat"}, "values": {"filled_shells": {"Sc 3d": {"electrons_per_atom": 1.8, "centre_eV": -3.22, "lower_mark_eV": -9.2, "upper_mark_eV": -0.8}, "Al 3p": {"electrons_per_atom": 1.9, "centre_eV": -5.37, "lower_mark_eV": null, "upper_mark_eV": -1.9}, "C 2p": {"electrons_per_atom": 3.4, "centre_eV": -4.74, "lower_mark_eV": -9.6, "upper_mark_eV": -1.5}}, "states_at_the_fermi_level_per_eV_per_atom": 0.22, "mean_states_per_eV_per_atom_in_ranges_from_the_fermi_level": {"−1.5 to 0 eV": 0.27, "−0.3 to 0 eV": 0.16, "0 to 0.3 eV": 0.29, "0 to 1.5 eV": 0.32}, "shares_at_the_fermi_level_percent": {"C 2p": 48, "Sc 3d": 43, "Al 3p": 2, "the rest": 8}, "states_at_the_fermi_level_per_eV_per_atom_of_its_element": {"Sc 3d": 0.25, "Al 3p": 0.03, "C 2p": 0.21}}, "ground_state": {"method": "r²SCAN", "program": "our DFT code", "energy_above_hull_meV_per_atom": 13, "magnetic_order": "none"}, "notes_on_the_results": {"notes": ["Part of Al 3p lies far down, among the s bands, which pull its lower mark down to −12.4 eV, so that isn't given as a value.", "Within 1.5 eV of the Fermi level the density of states, per eV and atom and averaged over about 0.1 eV, is highest (0.47) at the lower end of that range. Within 1.5 eV of the Fermi level it is lowest (0.14) at −0.35 eV."]}, "run_times": {"this_property": ["Our DFT code, r²SCAN single point with density of states (8 atoms, 11×11×11 k-mesh, 20×20×20 k-mesh for the density of states): 24 s on 16 vCPUs (AMD EPYC)."]}}